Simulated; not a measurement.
{"formula": "SrAu2Si", "space_group": "Cmcm", "property": "Bader charges", "method": {"name": "r²SCAN, with Bader's analysis of the density", "program": "our DFT code", "known_error": "In our tests on over 100 crystals, our DFT code's and VASP's mean charges of an element differed by 0.01 e in the median, and by about 0.3 e at most, in perchlorates, where our DFT code's match a calculation with all the electrons."}, "notes": ["A Bader charge is not an oxidation state: in a salt it's usually smaller, and in an alloy it also counts how the atoms share the space.", "Our own script averages the atoms' charges, and gives any maximum of the density on a bond between two like atoms of a non-metal or metalloid to those atoms.", "Electrons between the atoms, as in an electride, count as an atom's unless the density has a maximum there.", "The values leave out spin–orbit coupling."], "structure": {"cell": {"a": 4.203, "b": 11.411, "c": 7.211}, "sites": [["Sr", "4c", 0, 0.0414, 0.25], ["Au", "8f", 0, 0.3393, 0.0547], ["Si", "4c", 0, 0.7609, 0.25]], "relaxed_in": "r²SCAN", "starting_structure": "a calculated one from the Alexandria database"}, "values": {"mean_charges_e": {"Sr": 1.42, "Au": -0.93, "Si": 0.43}, "mean_basin_volumes_Å3": {"Sr": 18.7, "Au": 26.3, "Si": 15.1}}, "ground_state": {"method": "r²SCAN", "program": "our DFT code", "energy_above_hull_meV_per_atom": 109, "magnetic_order": "none"}, "run_times": {"this_property": ["Our DFT code, r²SCAN single point with Bader charges (8 atoms, 540 k-points): 35 s on 4 vCPUs (Intel Xeon)."]}}